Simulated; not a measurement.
{"material": "amorphous SiO₂/largely crystalline HfO₂ with an oxide layer of In", "family": "dipole layers between amorphous silica and largely crystalline hafnia", "design": {"dopant": "In", "codopant": null, "share": 50}, "added_cations_1e14_per_cm2": {"In": 7.26}, "method": "Learned potentials made this structure. NEP89 quenched the two films, and PET-MAD relaxed them, and then, with every mass set to 25 u, melted the middle of the stack at 5000 K, held it at 3200 K for 4.5 ps, cooled it to 1400 K in 9 ps and then to 100 K, and relaxed it. r²SCAN at 500 eV (PAW, Γ point, dipole correction) then relaxed it for up to 12 steps, towards 0.12 eV/Å. Atoms tagged 0 stayed where the potentials put them, and those tagged 2 moved as one body. The undoped stacks' and crystalline oxides' values were calculated beforehand in the DFT code, with the same PAW files. A threshold shift is the vacuum step of a blank, which is the same stack with a layer of HfO₂, less this stack's.", "check_against_measurements": "This method missed its check: for six elements, differences between mean shifts were 0.32 V off, where 0.25 was allowed and predicting no change gives 0.44. That supports a large change's direction, and not its size. The other quantities are unchecked. No measured shift was compared for In.", "limits": "There is no silicon channel, gate metal or fixed charge, and the layer was put at the interface by hand. The potentials have no explicit long-range electrostatics. PET-MAD's energies favour large dipoles more than r²SCAN's do, so it probably exaggerates differences between layers. The slab's free faces can set its gap. The melt's height is fixed by an assumed volume for each oxide, which the added thickness mostly repeats.", "note": "This is one small glass. Its step scatters from glass to glass by 0.6 to 1.2 V, depending on the layer, so only the mean of many is a prediction. A state's shares are as the DFT code divides it among the atoms, and another division would give other shares.", "zero_of_the_shifts": "The blank only adds HfO₂ to HfO₂, which should shift nothing, yet its vacuum step lies 0.26 ± 0.05 V from that of the stack with no layer, for an unknown cause. So the zero of these shifts is unsure by about that much, and those from the blank were mostly more negative than the measured ones. This layer's mean shift is negative from the blank and positive from the stack with no layer, so the calculation doesn't show which way it moves a threshold.", "threshold_shift_of_all_cells_V": {"mean": -0.026, "standard_error": 0.066, "cells": 124, "mean_from_the_stack_with_no_layer": 0.25}, "r2SCAN": {"vacuum_step_hafnia_less_silica_eV": -0.915, "slab_gap_eV": 2.152, "highest_filled_state_shares": {"O": 0.95, "Si": 0.0, "Hf": 0.05, "In": 0.0}, "lowest_empty_state_shares": {"O": 0.54, "Si": 0.02, "Hf": 0.02, "In": 0.42}, "threshold_shift_V": -0.315, "largest_force_left_eV_per_angstrom": 0.308, "dopants": {"In": {"effective_coordination_number": 4.07, "oxygen_bond_angstrom": 2.086, "share_of_its_oxygens_on_Si": 0.5, "share_of_its_oxygens_on_Hf": 0.4}}, "Si_O_Si_bridges": 43, "oxygens_on_one_Si": 10, "O_O_bonds": 0}, "structure_from_the_learned_potentials": {"cell_angstrom": [10.5, 10.5, 29.0], "elements": "O Si O O Si Si O O O O O Si O Si O Si O O Si O O O O Si Si O Si O Si O Si O O O Si Si O O Si O O O Si O Si O Si Si Si O O O Si Si O O O Si O O O O O O O Si O O O O O O O O O Hf Hf O O O O O O O O Hf O O O O O O O Hf O O O O O O Hf Hf O O O O Hf O Hf Hf O O O Hf Hf O O O O Hf O O O Hf O Hf O O O Hf Hf Hf O Hf O Hf O Hf Hf Hf Hf O O Hf In In In O In O O O O O O O In O O O O In In In", "tags": "10000011001001100010110110111100101010111001000100110000111000100000101021221112222212211222121221111221111112211112122111212222222222111122111111111111111111111111", "positions_angstrom": [[8.342, 9.522, 9.689], [5.124, 1.172, 6.283], [5.323, 3.706, 8.621], [8.865, 1.651, 5.986], [7.66, 2.62, 6.505], [10.136, 1.412, 6.956], [10.472, 1.369, 10.304], [4.196, 0.369, 10.334], [8.237, 4.099, 6.252], [4.528, 6.225, 8.627], [10.452, 8.49, 12.285], [8.641, 9.618, 8.113], [7.549, 8.554, 5.261], [4.539, 1.788, 14.215], [2.239, 2.162, 11.331], [0.167, 6.698, 8.647], [8.772, 8.165, 7.411], [3.753, 8.69, 9.088], [3.081, 10.098, 9.468], [9.89, 0.076, 7.834], [8.72, 3.316, 10.343], [6.689, 8.172, 16.145], [0.75, 8.021, 7.851], [9.598, 7.298, 11.63], [1.216, 0.878, 11.214], [2.434, 0.303, 8.146], [7.224, 8.832, 10.651], [8.035, 7.794, 11.577], [2.119, 3.751, 10.95], [3.275, 4.224, 9.95], [5.025, 7.752, 8.671], [9.002, 6.321, 5.442], [6.205, 1.866, 10.366], [10.246, 2.674, 7.984], [0.36, 9.56, 13.422], [6.013, 2.256, 8.818], [4.967, 1.421, 12.675], [3.163, 4.462, 7.223], [10.071, 2.796, 9.628], [2.169, 4.726, 12.234], [6.416, 9.97, 11.496], [3.552, 1.296, 5.902], [1.809, 5.321, 6.921], [3.3, 2.927, 14.271], [9.44, 5.14, 6.471], [1.423, 5.681, 8.474], [2.34, 0.419, 6.537], [6.555, 4.078, 14.696], [8.935, 7.883, 5.802], [7.305, 10.165, 7.388], [1.85, 10.058, 10.521], [7.745, 4.148, 13.626], [4.047, 4.688, 8.615], [1.264, 8.144, 6.302], [5.156, 1.198, 7.921], [0.493, 4.634, 6.201], [6.177, 7.969, 9.771], [5.437, 0.758, 11.273], [0.756, 0.495, 12.711], [9.471, 5.82, 7.948], [0.996, 1.225, 6.131], [10.416, 8.448, 5.398], [9.681, 5.955, 12.5], [2.024, 6.709, 6.055], [6.22, 2.295, 5.793], [6.49, 9.203, 6.34], [7.465, 2.416, 8.109], [5.609, 8.139, 7.195], [10.21, 7.064, 10.131], [2.268, 9.375, 6.014], [0.646, 3.882, 10.273], [5.518, 10.246, 5.605], [4.36, 4.872, 23.689], [0.153, 6.634, 18.181], [6.844, 10.121, 21.921], [8.319, 3.122, 23.308], [9.274, 6.592, 19.631], [8.169, 1.227, 19.737], [0.174, 3.135, 18.085], [1.594, 3.118, 21.922], [4.362, 8.37, 23.686], [6.841, 3.122, 21.926], [9.567, 3.13, 21.721], [4.362, 1.371, 23.686], [2.647, 6.65, 17.989], [5.729, 4.872, 22.216], [4.32, 10.123, 21.729], [5.34, 6.456, 17.868], [1.726, 8.95, 14.104], [1.594, 6.618, 21.925], [1.92, 1.366, 23.736], [9.614, 1.374, 23.674], [5.477, 4.903, 19.986], [0.481, 4.869, 22.208], [0.355, 10.183, 18.351], [7.174, 8.373, 23.737], [1.919, 4.866, 23.738], [0.209, 1.469, 20.088], [2.981, 8.388, 19.877], [5.478, 1.422, 20.074], [1.458, 1.457, 18.37], [0.484, 8.367, 22.205], [4.316, 6.624, 21.73], [0.209, 4.839, 20.041], [8.181, 4.808, 19.849], [7.891, 6.557, 18.088], [6.648, 1.457, 18.448], [2.917, 4.913, 19.836], [6.779, 8.329, 18.248], [0.484, 1.368, 22.205], [7.175, 1.37, 23.736], [5.658, 10.183, 18.144], [7.939, 3.051, 18.047], [9.351, 10.058, 19.619], [4.03, 3.17, 19.569], [1.92, 8.37, 23.736], [4.147, 0.496, 15.041], [6.843, 6.621, 21.926], [1.597, 10.119, 21.92], [1.435, 4.899, 18.346], [3.332, 6.609, 14.904], [5.474, 8.28, 19.924], [9.613, 4.874, 23.682], [9.343, 3.081, 19.594], [9.614, 8.37, 23.677], [8.32, 6.62, 23.309], [4.314, 3.127, 21.731], [9.567, 6.622, 21.72], [7.172, 4.871, 23.739], [3.065, 3.117, 23.315], [8.32, 10.12, 23.306], [5.732, 1.371, 22.214], [9.57, 10.122, 21.72], [3.067, 10.118, 23.312], [0.184, 8.335, 20.112], [6.817, 4.789, 18.332], [0.982, 8.631, 16.518], [4.066, 6.605, 19.548], [3.066, 6.617, 23.315], [5.732, 8.372, 22.214], [4.133, 10.09, 19.541], [1.057, 4.917, 16.058], [8.264, 9.776, 17.691], [1.46, 8.349, 18.499], [9.25, 5.034, 15.093], [1.333, 6.979, 15.38], [2.426, 10.114, 15.749], [9.718, 6.984, 15.228], [9.264, 3.998, 12.163], [2.99, 1.336, 19.733], [2.865, 10.006, 17.873], [7.23, 4.715, 16.056], [5.448, 5.229, 14.289], [1.366, 1.316, 16.266], [10.254, 3.536, 14.002], [5.83, 2.634, 14.829], [3.505, 4.952, 13.675], [5.44, 3.091, 18.089], [9.688, 9.911, 14.459], [8.172, 8.384, 19.808], [2.664, 3.208, 18.015], [1.332, 2.998, 15.193], [5.241, 6.822, 15.773], [9.15, 8.822, 16.063]]}, "structure_after_r2SCAN": {"cell_angstrom": [10.5, 10.5, 29.0], "elements": "O Si O O Si Si O O O O O Si O Si O Si O O Si O O O O Si Si O Si O Si O Si O O O Si Si O O Si O O O Si O Si O Si Si Si O O O Si Si O O O Si O O O O O O O Si O O O O O O O O O Hf Hf O O O O O O O O Hf O O O O O O O Hf O O O O O O Hf Hf O O O O Hf O Hf Hf O O O Hf Hf O O O O Hf O O O Hf O Hf O O O Hf Hf Hf O Hf O Hf O Hf Hf Hf Hf O O Hf In In In O In O O O O O O O In O O O O In In In", "tags": "10000011001001100010110110111100101010111001000100110000111000100000101021221112222212211222121221111221111112211112122111212222222222111122111111111111111111111111", "positions_angstrom": [[8.358, 9.476, 9.69], [5.124, 1.172, 6.283], [5.323, 3.706, 8.621], [8.865, 1.651, 5.986], [7.66, 2.62, 6.505], [10.136, 1.412, 6.956], [10.464, 1.365, 10.287], [4.215, 0.346, 10.316], [8.237, 4.099, 6.252], [4.528, 6.225, 8.627], [10.315, 8.566, 12.187], [8.641, 9.618, 8.113], [7.549, 8.554, 5.261], [4.704, 1.63, 14.185], [2.265, 2.116, 11.283], [0.167, 6.698, 8.647], [8.772, 8.165, 7.411], [3.753, 8.69, 9.088], [3.077, 10.092, 9.467], [9.89, 0.076, 7.834], [8.731, 3.347, 10.296], [6.791, 7.958, 16.003], [0.75, 8.021, 7.851], [9.582, 7.266, 11.609], [1.206, 0.872, 11.194], [2.434, 0.303, 8.146], [7.24, 8.772, 10.638], [7.994, 7.681, 11.557], [2.149, 3.719, 10.97], [3.271, 4.23, 9.948], [5.025, 7.752, 8.671], [9.002, 6.321, 5.442], [6.244, 1.816, 10.338], [10.246, 2.674, 7.984], [0.319, 9.563, 13.343], [6.013, 2.256, 8.818], [5.034, 1.379, 12.611], [3.163, 4.462, 7.223], [10.085, 2.802, 9.622], [2.235, 4.603, 12.307], [6.444, 9.913, 11.48], [3.552, 1.296, 5.902], [1.809, 5.321, 6.921], [3.414, 2.68, 14.297], [9.44, 5.14, 6.471], [1.423, 5.681, 8.474], [2.34, 0.419, 6.537], [6.698, 3.894, 14.669], [8.935, 7.883, 5.802], [7.305, 10.165, 7.388], [1.848, 10.045, 10.522], [7.724, 4.178, 13.471], [4.047, 4.688, 8.615], [1.264, 8.144, 6.302], [5.156, 1.198, 7.921], [0.493, 4.634, 6.201], [6.18, 7.937, 9.759], [5.477, 0.703, 11.23], [0.716, 0.522, 12.694], [9.471, 5.82, 7.948], [0.996, 1.225, 6.131], [10.416, 8.448, 5.398], [9.785, 5.933, 12.484], [2.024, 6.709, 6.055], [6.22, 2.295, 5.793], [6.49, 9.203, 6.34], [7.465, 2.416, 8.109], [5.609, 8.139, 7.195], [10.2, 7.052, 10.12], [2.268, 9.375, 6.014], [0.668, 3.865, 10.3], [5.518, 10.246, 5.605], [4.663, 4.566, 23.511], [0.494, 6.35, 17.984], [7.147, 9.815, 21.744], [8.622, 2.815, 23.131], [9.608, 6.306, 19.435], [8.48, 0.939, 19.605], [0.475, 2.88, 17.826], [1.898, 2.812, 21.745], [4.665, 8.064, 23.508], [7.144, 2.816, 21.748], [9.87, 2.824, 21.543], [4.666, 1.065, 23.508], [3.017, 6.299, 17.863], [6.032, 4.566, 22.038], [4.623, 9.817, 21.551], [5.652, 6.253, 17.745], [1.686, 8.887, 13.888], [1.898, 6.312, 21.747], [2.223, 1.06, 23.558], [9.917, 1.067, 23.497], [5.784, 4.614, 19.808], [0.784, 4.562, 22.03], [0.588, 9.829, 18.076], [7.477, 8.066, 23.559], [2.222, 4.56, 23.56], [0.518, 1.148, 19.861], [3.294, 8.113, 19.67], [5.785, 1.103, 19.894], [1.791, 1.117, 18.19], [0.787, 8.061, 22.028], [4.619, 6.317, 21.553], [0.529, 4.54, 19.844], [8.513, 4.514, 19.66], [8.19, 6.284, 17.916], [6.998, 1.089, 18.275], [3.219, 4.583, 19.69], [7.018, 8.026, 18.202], [0.788, 1.061, 22.027], [7.478, 1.064, 23.558], [5.868, 9.846, 18.022], [8.251, 2.728, 17.898], [9.662, 9.772, 19.428], [4.349, 2.857, 19.393], [2.223, 8.063, 23.559], [4.446, 0.251, 14.928], [7.146, 6.315, 21.749], [1.9, 9.813, 21.742], [1.78, 4.607, 18.179], [3.472, 6.638, 14.577], [5.784, 7.96, 19.83], [9.916, 4.567, 23.504], [9.671, 2.786, 19.391], [9.918, 8.064, 23.499], [8.623, 6.313, 23.132], [4.618, 2.82, 21.553], [9.87, 6.316, 21.543], [7.476, 4.565, 23.561], [3.368, 2.811, 23.137], [8.624, 9.814, 23.129], [6.035, 1.064, 22.037], [9.873, 9.816, 21.543], [3.37, 9.811, 23.134], [0.478, 8.04, 19.929], [7.132, 4.468, 18.191], [1.866, 8.254, 16.343], [4.361, 6.292, 19.428], [3.37, 6.311, 23.137], [6.036, 8.066, 22.036], [4.391, 9.869, 19.412], [1.386, 4.784, 15.716], [8.366, 9.634, 17.558], [1.796, 8.046, 18.31], [9.394, 4.962, 15.042], [1.423, 6.889, 14.966], [2.719, 9.9, 15.544], [9.827, 6.931, 15.178], [9.294, 3.962, 12.132], [3.258, 1.108, 19.662], [3.106, 9.956, 17.792], [7.539, 4.401, 15.987], [5.466, 4.971, 14.546], [1.572, 1.036, 16.066], [10.219, 3.369, 13.962], [6.034, 2.418, 14.761], [3.541, 4.712, 13.814], [5.773, 2.767, 17.928], [9.672, 9.863, 14.427], [8.477, 8.102, 19.628], [2.976, 2.894, 17.832], [1.329, 2.751, 15.103], [5.181, 6.705, 15.759], [8.739, 8.669, 15.694]]}, "run_times": ["melt and quench of 2 cells with the learned potential PET-MAD, 64 runs (164 atoms): 2,241 to 4,167 s each on 4 vCPUs (AMD EPYC, Intel Xeon).", "r²SCAN relaxation, 127 runs (164 atoms): 98 to 1,196 s each on 16 vCPUs (AMD EPYC, Intel Xeon).", "HSE06 single point, 4 runs (164 atoms): 420 to 508 s each on 16 vCPUs (AMD EPYC)."]}